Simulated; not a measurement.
{"material": "amorphous Ga₀.₉Hf₀.₁O₁.₃₃N₀.₁₅ on Ge", "family": "amorphous insulators on silicon, germanium and other cubic channels", "design": {"channel": "Ge", "host": "Ga", "guest": "Hf", "share": 0.1, "nitrogen": 0.1}, "what": "one cell of amorphous Ga₀.₉Hf₀.₁O₁.₃₃N₀.₁₅", "formula": "Ga45Hf5N7O67", "method": "Quenched from the melt with the learned potential PET-MAD, which also gave the vibrations, and relaxed with its cell in r²SCAN (our DFT code). The gap with vibrations is from one snapshot, so its difference from the gap at rest is noisy. A gap is at Γ. It passes over one filled level for every 20 anions, and up to as many empty ones that are spread over fewer than ten atoms. The optical permittivity is from r²SCAN in VASP.", "check_against_measurements": {"summary": "This method failed its check, against internal photoemission from one group on 12 channels and photoemission from seven groups on silicon. Between channels, a change in the insulator's conduction edge over the channel's valence edge was 0.68 eV off (root mean square), where 0.5 was allowed and predicting no change gives 0.70. A change of insulator was 0.69 eV off for electrons, against 0.64, and 0.87 for holes, against 0.92. Without silica, both were about twice as far off as predicting no change. Against internal photoemission, the conduction edges of insulators other than silica lay 0.5 eV too low on silicon, on average, and 0.5 eV too high on germanium. Barriers for holes were 0.7 eV too high on average, and Al₂O₃'s and HfO₂'s on silicon 0.9 to 2.3 eV too high. Nine of the alloy channels weren't compared, SiGe among them. The channel's gap, which the barrier for electrons subtracts, is unchecked, as are the density, the permittivity and the bonds.", "properties": {}}, "caveats": ["By our own rule, a cell is partly crystallised if its cations' strongest Bragg peak is over half a perfect crystal's. Glassy ones have 0.15 to 0.4 of it, and some lie between.", "The hybrid's gaps of these glasses can miss those of real films by about 2 eV either way. Silica's is 9.9 eV against a measured 8.9 (Afanas'ev and Stesmans, 2000)."], "quench_ps": 14.7, "partly_crystallised": false, "density_g_cm3": 5.716, "optical_permittivity_zz": 3.812, "gap_ev": {"r2scan": 2.564, "hse06": 3.632, "dielectric_dependent_pbe0": 4.481, "dielectric_dependent_pbe0_with_vibrations": 4.334}, "cations": {"Ga": {"anions_around": 4.333, "median_bond_angstrom": 1.891}, "Hf": {"anions_around": 6.2, "median_bond_angstrom": 2.145}}, "largest_force_left_ev_angstrom": 0.053, "structure_from_learned_potential": {"lattice_angstrom": [[11.498, 0.0, 0.0], [0.0, 11.498, 0.0], [0.0, 0.0, 11.498]], "sites_fractional": [["O", 0.219, 0.5338, 0.27], ["O", 0.3554, 0.7179, 0.9123], ["O", 0.1113, 0.3477, 0.0873], ["O", 0.7374, 0.1509, 0.046], ["Ga", 0.4382, 0.3544, 0.7858], ["O", 0.1365, 0.8346, 0.0148], ["Ga", 0.4172, 0.7758, 0.7729], ["O", 0.0317, 0.4534, 0.3933], ["Ga", 0.6763, 0.5866, 0.2453], ["O", 0.4674, 0.3061, 0.4156], ["O", 0.4479, 0.884, 0.121], ["O", 0.5584, 0.6982, 0.2754], ["Ga", 0.9119, 0.0535, 0.8258], ["N", 0.162, 0.6892, 0.5237], ["Ga", 0.4538, 0.2112, 0.2701], ["O", 0.5704, 0.0387, 0.9567], ["Ga", 0.3102, 0.8183, 0.0303], ["Ga", 0.1297, 0.9923, 0.9837], ["Ga", 0.2209, 0.3928, 0.6473], ["Ga", 0.435, 0.0247, 0.0405], ["Ga", 0.6935, 0.1086, 0.621], ["Hf", 0.9275, 0.5647, 0.7334], ["Ga", 0.0209, 0.0562, 0.5454], ["Ga", 0.8461, 0.3442, 0.8967], ["O", 0.9064, 0.496, 0.9084], ["Ga", 0.1852, 0.8078, 0.2682], ["Ga", 0.101, 0.2862, 0.4216], ["O", 0.852, 0.9526, 0.9471], ["Ga", 0.1236, 0.498, 0.1383], ["O", 0.1698, 0.9665, 0.2857], ["O", 0.8213, 0.3195, 0.3132], ["Ga", 0.4832, 0.2721, 0.5678], ["O", 0.2202, 0.3786, 0.48], ["O", 0.3005, 0.9693, 0.9712], ["Hf", 0.7028, 0.283, 0.1687], ["O", 0.2776, 0.0536, 0.7256], ["Ga", 0.125, 0.5855, 0.3987], ["Ga", 0.6701, 0.6373, 0.8079], ["O", 0.3448, 0.2867, 0.6647], ["O", 0.6083, 0.1771, 0.2598], ["O", 0.3403, 0.4374, 0.8716], ["O", 0.3232, 0.7712, 0.3487], ["Ga", 0.87, 0.5631, 0.0489], ["Ga", 0.3419, 0.4002, 0.3768], ["N", 0.4359, 0.5549, 0.0963], ["O", 0.799, 0.5784, 0.3493], ["O", 0.1688, 0.5765, 0.0055], ["O", 0.0581, 0.7307, 0.3311], ["O", 0.3912, 0.1473, 0.126], ["O", 0.9637, 0.2594, 0.5058], ["O", 0.1557, 0.1351, 0.5007], ["Ga", 0.1724, 0.9243, 0.7212], ["Ga", 0.2959, 0.7876, 0.5088], ["O", 0.0715, 0.9074, 0.5906], ["O", 0.7607, 0.084, 0.4714], ["N", 0.5969, 0.9144, 0.3758], ["O", 0.3882, 0.0915, 0.3564], ["O", 0.108, 0.2072, 0.2834], ["N", 0.5395, 0.404, 0.6576], ["Hf", 0.3819, 0.6276, 0.2469], ["O", 0.3263, 0.3175, 0.2401], ["Ga", 0.3359, 0.5599, 0.968], ["Ga", 0.6154, 0.1995, 0.9308], ["Ga", 0.5763, 0.8638, 0.2141], ["O", 0.8589, 0.0249, 0.2288], ["Ga", 0.1797, 0.1555, 0.808], ["O", 0.7067, 0.871, 0.1291], ["N", 0.0788, 0.0128, 0.8285], ["Ga", 0.0146, 0.7793, 0.495], ["O", 0.7133, 0.2837, 0.8295], ["O", 0.7271, 0.2681, 0.5833], ["O", 0.6273, 0.4396, 0.2134], ["O", 0.9299, 0.7129, 0.0198], ["N", 0.0702, 0.0974, 0.0973], ["O", 0.4874, 0.9218, 0.7625], ["O", 0.5853, 0.3188, 0.0371], ["Hf", 0.4807, 0.5659, 0.5883], ["O", 0.269, 0.7938, 0.7036], ["Ga", 0.7945, 0.6668, 0.4881], ["Ga", 0.5582, 0.769, 0.4361], ["Ga", 0.9723, 0.2678, 0.6702], ["Ga", 0.4337, 0.0765, 0.7254], ["O", 0.9268, 0.1104, 0.6679], ["O", 0.6576, 0.7928, 0.897], ["O", 0.4146, 0.5419, 0.4071], ["Ga", 0.5762, 0.4869, 0.043], ["Ga", 0.1805, 0.6357, 0.6789], ["O", 0.3187, 0.5417, 0.6503], ["Ga", 0.8169, 0.793, 0.9364], ["O", 0.9697, 0.0131, 0.4034], ["O", 0.9673, 0.5262, 0.1731], ["Ga", 0.2471, 0.0407, 0.4108], ["O", 0.4848, 0.2004, 0.8262], ["O", 0.8491, 0.8194, 0.4496], ["O", 0.7227, 0.6006, 0.0928], ["Ga", 0.7003, 0.3867, 0.6978], ["Ga", 0.9019, 0.4614, 0.3066], ["O", 0.6388, 0.6502, 0.5053], ["Ga", 0.8105, 0.9611, 0.3762], ["O", 0.8843, 0.3826, 0.7258], ["N", 0.5272, 0.1085, 0.5895], ["Ga", 0.6276, 0.9381, 0.8428], ["O", 0.1243, 0.2701, 0.7122], ["O", 0.9437, 0.2082, 0.8904], ["Hf", 0.2241, 0.2164, 0.1219], ["O", 0.8286, 0.7005, 0.8038], ["Ga", 0.4865, 0.0117, 0.4568], ["O", 0.2287, 0.1967, 0.951], ["O", 0.2646, 0.7275, 0.1527], ["O", 0.3328, 0.9456, 0.5102], ["Ga", 0.8124, 0.2372, 0.4498], ["O", 0.8596, 0.3351, 0.0683], ["O", 0.5237, 0.6615, 0.7344], ["Ga", 0.7784, 0.005, 0.0896], ["Ga", 0.0272, 0.06, 0.2557], ["O", 0.4438, 0.7412, 0.5447], ["O", 0.9291, 0.6492, 0.5687], ["O", 0.0939, 0.4943, 0.678], ["Ga", 0.078, 0.7018, 0.9515], ["O", 0.6325, 0.5102, 0.8955], ["O", 0.7332, 0.0295, 0.7571], ["O", 0.0676, 0.6837, 0.793], ["O", 0.7471, 0.5416, 0.6863], ["Ga", 0.9888, 0.2363, 0.0474]]}, "structure_after_r2scan": {"lattice_angstrom": [[11.386, -0.063, 0.223], [-0.063, 11.482, -0.192], [0.223, -0.192, 11.564]], "sites_fractional": [["O", 0.2171, 0.5367, 0.2662], ["O", 0.3543, 0.7193, 0.908], ["O", 0.1123, 0.3489, 0.0932], ["O", 0.7396, 0.1526, 0.0479], ["Ga", 0.4383, 0.3562, 0.7835], ["O", 0.1323, 0.8354, 0.017], ["Ga", 0.4158, 0.7801, 0.7699], ["O", 0.0316, 0.4519, 0.3937], ["Ga", 0.6696, 0.5705, 0.2579], ["O", 0.4656, 0.3014, 0.4183], ["O", 0.454, 0.8829, 0.1204], ["O", 0.5601, 0.695, 0.2714], ["Ga", 0.9139, 0.0529, 0.825], ["N", 0.1632, 0.6895, 0.525], ["Ga", 0.4545, 0.2098, 0.2695], ["O", 0.5702, 0.0442, 0.9541], ["Ga", 0.3053, 0.8178, 0.0296], ["Ga", 0.129, 0.9921, 0.9827], ["Ga", 0.2219, 0.3945, 0.652], ["Ga", 0.4375, 0.0215, 0.0449], ["Ga", 0.6939, 0.1102, 0.6219], ["Hf", 0.926, 0.5674, 0.7361], ["Ga", 0.0224, 0.0553, 0.5414], ["Ga", 0.8495, 0.3438, 0.8978], ["O", 0.9069, 0.4966, 0.9102], ["Ga", 0.185, 0.8062, 0.27], ["Ga", 0.1046, 0.2867, 0.4216], ["O", 0.8488, 0.9536, 0.9422], ["Ga", 0.1241, 0.5029, 0.1358], ["O", 0.172, 0.9655, 0.2812], ["O", 0.8284, 0.3123, 0.313], ["Ga", 0.4867, 0.2708, 0.5674], ["O", 0.2196, 0.3813, 0.4843], ["O", 0.3021, 0.9684, 0.9764], ["Hf", 0.7018, 0.2871, 0.1755], ["O", 0.2782, 0.057, 0.7242], ["Ga", 0.1251, 0.585, 0.4013], ["Ga", 0.6668, 0.6435, 0.8028], ["O", 0.3449, 0.2873, 0.6642], ["O", 0.6088, 0.1696, 0.2545], ["O", 0.3325, 0.4392, 0.8659], ["O", 0.3235, 0.7705, 0.3458], ["Ga", 0.8692, 0.5601, 0.054], ["Ga", 0.3467, 0.3994, 0.3819], ["N", 0.4343, 0.5558, 0.0876], ["O", 0.8012, 0.5751, 0.3486], ["O", 0.1638, 0.5797, 0.0023], ["O", 0.0582, 0.7292, 0.338], ["O", 0.3912, 0.1485, 0.1262], ["O", 0.9656, 0.2598, 0.5074], ["O", 0.1584, 0.1357, 0.4962], ["Ga", 0.1724, 0.9277, 0.7177], ["Ga", 0.2979, 0.7874, 0.5068], ["O", 0.0729, 0.91, 0.5892], ["O", 0.7616, 0.0841, 0.4716], ["N", 0.608, 0.9108, 0.3684], ["O", 0.3962, 0.0837, 0.3504], ["O", 0.1105, 0.205, 0.2838], ["N", 0.5412, 0.4072, 0.6553], ["Hf", 0.3803, 0.6251, 0.2437], ["O", 0.3283, 0.318, 0.2447], ["Ga", 0.3338, 0.5638, 0.963], ["Ga", 0.6143, 0.2036, 0.9337], ["Ga", 0.583, 0.8558, 0.2058], ["O", 0.8567, 0.0161, 0.2299], ["Ga", 0.1781, 0.1602, 0.8101], ["O", 0.7147, 0.8633, 0.1098], ["N", 0.0795, 0.0137, 0.8305], ["Ga", 0.0141, 0.7797, 0.4991], ["O", 0.7142, 0.2864, 0.8328], ["O", 0.7298, 0.2688, 0.5878], ["O", 0.6164, 0.4242, 0.2503], ["O", 0.9192, 0.7137, 0.0284], ["N", 0.0653, 0.0987, 0.0973], ["O", 0.4873, 0.9259, 0.7609], ["O", 0.591, 0.3268, 0.0429], ["Hf", 0.4836, 0.5659, 0.584], ["O", 0.2689, 0.7968, 0.7031], ["Ga", 0.7966, 0.6632, 0.4902], ["Ga", 0.5625, 0.7668, 0.4302], ["Ga", 0.9732, 0.2691, 0.6701], ["Ga", 0.4353, 0.0784, 0.7256], ["O", 0.9316, 0.1108, 0.6694], ["O", 0.6449, 0.7956, 0.8929], ["O", 0.4149, 0.544, 0.4037], ["Ga", 0.5756, 0.4903, 0.03], ["Ga", 0.1802, 0.6389, 0.6778], ["O", 0.3189, 0.5447, 0.6496], ["Ga", 0.7995, 0.7948, 0.9554], ["O", 0.9687, 0.0094, 0.402], ["O", 0.9669, 0.5297, 0.1744], ["Ga", 0.2514, 0.0376, 0.4061], ["O", 0.4874, 0.2054, 0.825], ["O", 0.8461, 0.8178, 0.4555], ["O", 0.7134, 0.5726, 0.0996], ["Ga", 0.6997, 0.3912, 0.7036], ["Ga", 0.9054, 0.4576, 0.3056], ["O", 0.6379, 0.6463, 0.497], ["Ga", 0.8053, 0.9544, 0.3777], ["O", 0.8831, 0.3851, 0.7271], ["N", 0.5286, 0.1081, 0.5871], ["Ga", 0.6277, 0.9407, 0.8387], ["O", 0.123, 0.2739, 0.7185], ["O", 0.946, 0.2091, 0.8925], ["Hf", 0.2237, 0.2178, 0.1238], ["O", 0.8259, 0.6987, 0.8194], ["Ga", 0.4923, 0.0117, 0.4517], ["O", 0.2296, 0.1968, 0.9523], ["O", 0.2658, 0.7268, 0.1507], ["O", 0.3344, 0.946, 0.5054], ["Ga", 0.8154, 0.2366, 0.4508], ["O", 0.8599, 0.3397, 0.071], ["O", 0.5245, 0.667, 0.7261], ["Ga", 0.7835, 0.0097, 0.0894], ["Ga", 0.0262, 0.0571, 0.2551], ["O", 0.4457, 0.7434, 0.5408], ["O", 0.929, 0.6524, 0.5723], ["O", 0.092, 0.4965, 0.6785], ["Ga", 0.0689, 0.7029, 0.9539], ["O", 0.6236, 0.512, 0.8808], ["O", 0.7332, 0.0301, 0.7521], ["O", 0.0649, 0.6874, 0.7957], ["O", 0.7492, 0.5462, 0.6801], ["Ga", 0.9883, 0.2374, 0.0488]]}, "run_times": ["r²SCAN and HSE06 on the channel's crystal in our DFT code (8 atoms): 44 s on 16 vCPUs (Intel Xeon).", "melt, quench and vibrations of the glass with PET-MAD, 6 runs (124 atoms): 2,053 to 2,212 s each on 4 vCPUs (AMD EPYC).", "r²SCAN relaxation of the glass in our DFT code, 6 runs (124 atoms): 261 to 579 s each on 16 vCPUs (AMD EPYC, Intel Xeon).", "levels of the glass in our DFT code, once with HSE06 and twice with dielectric-dependent PBE0, 6 runs (124 atoms): 468 to 826 s each on 16 vCPUs (AMD EPYC, Intel Xeon).", "melt and quench of the insulator on the channel with PET-MAD, 10 runs (252 atoms): 632 to 1,482 s each on 16 vCPUs (AMD EPYC, Intel Xeon).", "r²SCAN relaxation of the stack in our DFT code, 10 runs (252 atoms): 307 to 1,088 s each on 16 vCPUs (AMD EPYC, Intel Xeon)."]}